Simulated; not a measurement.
{"formula": "EuAuGe", "space_group": "Imm2", "property": "plasma frequency and Fermi velocity", "method": {"name": "r²SCAN", "program": "The DFT code and BoltzTraP2 26.3.1", "known_error": "In our tests on 28 metals, its plasma frequencies missed the measured ones by 13% in the median and were mostly too high, most of all in the magnets Fe and FeSn, at 1.7 and 2.6 times the measured."}, "notes": ["BoltzTraP2 interpolated the bands from 317 irreducible k-points. The sums over the Fermi surface are at 300 K, without spin–orbit coupling. The plasma frequency is Drude's, unscreened. All electrons are taken to have one mean free path λ, which isn't calculated. Correlations that make electrons heavier are left out.", "These are the figures of the magnetic order that is given, and can change much with that order.", "The remaining notes are on the crystal's structure and ground state.", "r²SCAN puts Eu's filled 4f levels too high, which narrows the gap of a compound of divalent Eu or closes it, and its volume can be 5% too small.", "r²SCAN can choose the wrong magnetic order in a metal."], "structure": {"cell": {"a": 4.59, "b": 7.388, "c": 7.875}, "sites": [["Eu", "2a", 0, 0, 0], ["Eu", "2b", 0, 0.5, 0.0732], ["Au", "4d", 0, 0.2177, 0.371], ["Ge", "4d", 0, 0.3116, 0.7026]], "relaxed_in": "r²SCAN", "starting_structure": "a measured one from the Crystallography Open Database"}, "values": {"plasma_frequency_eV": 2.69, "rms_fermi_velocity_1e5_m_per_s": 3.73, "resistivity_times_mean_free_path_1e-16_ohm_m2": 29.5, "lowest_plasma_frequency_eV": 2.5, "highest_plasma_frequency_eV": 2.9, "resistivity_times_mean_free_path_along_best_axis_1e-16_ohm_m2": 24.0, "resistivity_times_mean_free_path_along_worst_axis_1e-16_ohm_m2": 39.8, "spin_polarisation_of_current_percent": 10}, "ground_state": {"method": "r²SCAN", "program": "dft", "energy_above_hull_meV_per_atom": 0, "magnetic_order": "ferromagnetic"}, "notes_on_the_results": {"notes": ["The plasma frequency is 2.90 eV along a, 2.65 along b and 2.50 along c, with a root mean square of 2.69.", "The resistivity times λ is 24.0 × 10⁻¹⁶ Ω m² along b, 28.6 along a and 39.8 along c, with a harmonic mean of 29.5.", "The mean plasma frequency is 2.00 eV for the majority spin and 1.80 eV for the minority spin, which add in squares. In these sums the two spins have 0.39 and 0.05 states per eV and atom, with root-mean-square velocities of 2.94 and 7.33 × 10⁵ m/s. With one relaxation time, the current's spin polarisation is 10%, in favour of the majority spin.", "The remaining notes are on the crystal's structure and ground state.", "Spin–orbit coupling takes the ground state's density of states at the Fermi level from 0.45 to 0.58 per eV per atom."]}, "run_times": {"this_property": ["r²SCAN single point with band energies, 3 runs (6 atoms, 1,024 k-points, spin-polarised): from 35 s (bands at 106 k-points) to 54 s (bands at 317 k-points) on 16 vCPUs (AMD EPYC), summing to 2.2 min.", "BoltzTraP2, band interpolation and Boltzmann transport, 2 runs (6 atoms, 17 bands): 15 s (106 irreducible k-points) and 25 s (317 irreducible k-points) on 4 vCPUs (AMD EPYC).", "Together these used 38 vCPU-minutes."]}}